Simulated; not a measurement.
{"formula": "YB2", "space_group": "P6/mmm", "property": "relaxed structure and formation energy", "method": {"name": "r²SCAN", "program": "dft", "known_error": "On alloys and other crystals with few anions or none in our tests, it missed measured formation enthalpies by 0.05 eV per atom and volumes by 1.5% on average."}, "notes": ["A learned potential took the relaxation's first steps, and DFT finished it. No distortion of lower symmetry was looked for, except any that an order of spins or orbitals brings, so the crystal may be unstable against one.", "The hull is built from a list of measured and predicted phases of these elements, in the same method. Most of those were relaxed by a learned potential and then loosely by DFT, which in a few left the potential's cell as it was.", "In our tests the cohesive energies of 22 transition metals missed by 0.4 eV per atom on average, and a compound carries its elements' errors in proportion.", "The states at the Fermi level are averaged over about 0.1 eV.", "Our list of phases has no other structure of this formula, so none was compared."], "structure": {"cell": {"a": 3.299, "c": 3.866}, "sites": [["Y", "1a", 0, 0, 0], ["B", "2d", "1/3", "2/3", 0.5]], "relaxed_in": "r²SCAN", "before_relaxation": {"source": "a measured one from the Crystallography Open Database", "space_group": "P6/mmm", "cell": {"a": 3.304, "c": 3.846}, "sites": [["Y", "1a", 0, 0, 0], ["B", "2d", "1/3", "2/3", 0.5]]}}, "values": {"formation_energy_eV_per_atom": -0.629, "energy_above_hull_meV_per_atom": 0, "cohesive_energy_eV_per_atom": 6.13, "band_gap_eV": 0.0, "states_at_fermi_level_per_eV_per_atom": 0.28, "unenhanced_sommerfeld_coefficient_mJ_per_K2_per_mol_of_atoms": 0.67, "density_g_per_cm3": 5.04, "volume_Å3_per_atom": 12.15, "magnetic_order": "none", "dimensions_of_bonding": 3, "is_polar": false, "nearest_neighbours_Å": {"B–B": 1.9, "Y–B": 2.71}, "neighbours": {"Y": "12 B at 2.71 Å and 6 Y at 3.30 Å", "B": "3 B at 1.90 Å and 6 Y at 2.71 Å"}, "lowest_mixture_of_other_formulas": [{"formula": "Y2B5", "space_group": "P2_1/c", "share_of_atoms": 0.933, "formation_energy_eV_per_atom": -0.668, "structure_is_by_analogy": true}, {"formula": "Y", "share_of_atoms": 0.067}], "energy_above_that_mixture_meV_per_atom": -5}, "measured": ["Measured at an unlisted temperature: a = 3.304 Å and c = 3.846 Å (High Temperatures-High Pressures 22, 453, 1990; COD 1510853). The relaxed volume is 0.2% larger.", "The measured linear thermal expansion is (8.5 ± 0.9) × 10⁻⁶/K, along c, from 300 to 900 K (quoted by Novikov et al., 2007). Expansion usually quickens as a crystal warms, so a value that takes in higher temperatures tends to lie above the one at 300 K.", "The measured linear thermal expansion is (9.4 ± 1) × 10⁻⁶/K, in the basal plane, from 300 to 900 K (quoted by Novikov et al., 2007). Expansion usually quickens as a crystal warms, so a value that takes in higher temperatures tends to lie above the one at 300 K.", "Measured: band gap 0 eV (metallic, no gap).", "Measured: density 5.07 g/cm³ (AlB2 type, calculated from lattice constants, X-ray density).", "Measured: density 5.05 g/cm³ (AlB2 type, calculated from lattice parameters).", "Measured: volume 12.12 Å³/atom (diffraction).", "Measured: volume 11.98 Å³/atom (diffraction)."], "notes_on_the_results": {"notes": ["The formation energy is relative to hcp Y (ferromagnetic in r²SCAN, unlike the real metal; the moments lower it by about 40 meV per atom) and α-rhombohedral B.", "The relaxed crystal is itself among the listed phases, one from the Materials Project, and the Materials Project or the COD lists a sample in its space group.", "No lower state came from starting with parallel spins."]}, "run_times": {"relaxation_and_ground_state": ["r²SCAN single point, 4 runs (3 atoms): from 1 s (1,089 k-points, light settings) to 14 s (1,089 k-points, spin-polarised, light settings) on 4 vCPUs, summing to 24 s.", "r²SCAN relaxation, 2 runs (3 atoms): 10 s (1,210 k-points, 6 steps) and 17 s (6,800 k-points, 5 steps) on 4 vCPUs (AMD EPYC).", "r²SCAN single point with band energies (3 atoms, 1,440 k-points, bands at 414 k-points): 3 s on 4 vCPUs (AMD EPYC).", "Together these used 3.6 vCPU-minutes."]}}